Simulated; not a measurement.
{"formula": "La2CrPd3As4", "space_group": "P-4m2", "property": "band gap", "method": {"name": "HSE06, without phonons or spin–orbit coupling", "program": "dft", "known_error": "In our tests HSE06 closed several narrow gaps, of up to 0.3 eV, and an optical one of 0.75 eV. A zero can also be false where the real crystal has a lower symmetry."}, "notes": ["The run keeps the crystal's symmetry, so it could miss a gap that needs orbitals or charges to order.", "The remaining notes are on the crystal's structure and ground state.", "r²SCAN puts the magnetic metals Cr, Fe and Co too low in energy beside many of their compounds, so one that has been made can seem unstable, most of all where that element is among its competing phases.", "r²SCAN can give a metal moments that are too large, or that the real one lacks, and can choose the wrong order."], "structure": {"cell": {"a": 4.443, "c": 10.065}, "sites": [["La", "2g", 0, 0.5, 0.2576], ["Cr", "1a", 0, 0, 0], ["Pd", "1b", 0.5, 0.5, 0], ["Pd", "2g", 0, 0.5, 0.6173], ["As", "1c", 0.5, 0.5, 0.5], ["As", "1d", 0, 0, 0.5], ["As", "2g", 0, 0.5, 0.8668]], "relaxed_in": "r²SCAN", "starting_structure": "a calculated one from the Alexandria database"}, "values": {"band_gap_eV": 0.0}, "ground_state": {"method": "r²SCAN", "program": "dft", "energy_above_hull_meV_per_atom": 56, "band_gap_eV": 0.0, "magnetic_order": "ferromagnetic"}, "notes_on_the_results": {"notes": ["Neither spin has a gap at the Fermi level in HSE06."]}, "run_times": {"this_property": ["HSE06 single point with band energies (10 atoms, 72 k-points, bands at 9 k-points, spin-polarised): 70 s on 16 vCPUs (AMD EPYC).", "HSE06 single point (10 atoms, 72 k-points, spin-polarised): 40 s on 16 vCPUs (AMD EPYC).", "Together these used 29 vCPU-minutes."]}}